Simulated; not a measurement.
{"formula": "YbB6", "space_group": "Pm-3m", "property": "electron–phonon coupling and superconductivity", "method": {"name": "An attempt at harmonic phonons and their coupling to the electrons by linear response in r²SCAN, without spin–orbit coupling, and then at the isotropic Eliashberg equations, with an assumed μ* of 0.13, the conventional value (arXiv:cond-mat/9604124), which we take at the phonons' root mean square energy", "program": "dft", "known_error": "In our tests on 39 superconductors it gave 0.3 to 5.5 times the measured transition temperature, and typically 1.3 times, on 20 its λ was typically 1.5 times the value inferred from experiment, and a few metals that hardly superconduct, or don't, got transitions of up to 12 K, but no crystal in those tests has f electrons among its bands. Those runs had passed the checks that this one failed."}, "notes": ["The DFT code relaxed the crystal again in r²SCAN, where its volume is the same. Linear response gave its harmonic phonons and their coupling to the electrons, on a mesh that stands for a supercell 12 Å wide. The electrons' smearing of 0.4 eV, with which the phonons were calculated, can hide a weak charge-density wave. For the sums over the Fermi surface, the phonons and their coupling were interpolated onto a much denser mesh.", "The remaining notes are on the crystal's structure and ground state.", "r²SCAN binds trivalent Yb too weakly, by about 0.6 eV for each Yb atom beyond its usual error, and divalent YbCl₂ by 0.4, in our tests against measurement. It also puts Yb's filled 4f levels too high, which narrows the gap of a compound of divalent Yb or closes it."], "caution": "Some of these results are doubtful; see the notes after them.", "values": {"electron_phonon_coupling_lambda": null, "superconducting_temperature_K": null}, "structure": {"cell": {"a": 4.111}, "sites": [["Yb", "1a", 0, 0, 0], ["B", "6f", 0.2006, 0.5, 0.5]], "relaxed_in": "r²SCAN", "starting_structure": "a calculated one from the Materials Project"}, "ground_state": {"method": "r²SCAN", "program": "dft", "energy_above_hull_meV_per_atom": 0, "magnetic_order": "none"}, "notes_on_the_results": {"notes": ["No value is given. Its Fermi surface has features that are too fine for the mesh. There were 3 runs, in which the phonons' mesh, the k-points and the Fermi surface's mesh stood for supercells of the following widths. At 12, 37 and 99 Å, the Fermi surface wasn't well resolved, and λ was 0.038. At 12, 37 and 132 Å, the Fermi surface wasn't well resolved, and λ was 0.040. At 12, 37 and 173 Å, the run lacked the memory.", "The run's numbers follow all the same. They may be far off.", "Coupling: λ = 0.04, with 0.21 states per eV per atom at r²SCAN's Fermi level. The density of states is averaged over much less than 0.1 eV, and a mean over that range differs from it. The phonons that couple have a logarithmic mean of 25.1 meV and a root mean square of 60.4 meV, so λ⟨ω²⟩ = 145 meV². That product goes inversely as the mass of the atoms that move, so it weighs light atoms most, and compares the strength of scattering only between crystals of like masses. The highest phonon is 162.7 meV.", "Phonons under 28.9 meV give half of λ. By wavevector, the 15% of the zone that couples most strongly gives half. The three lowest of the 21 branches give 38%. By the atoms that move, Yb gives 0.02 and B gives 0.02.", "Transition: the isotropic Eliashberg equations give none down to 0.1 K with an assumed repulsion of μ* = 0.13, or even 0.10.", "The coupling makes the electrons 1 + λ = 1.04 times as heavy, and with that their heat capacity over the temperature is γ = 3.59 mJ/(mol K²) per formula unit. The bands alone give a plasma energy of E = 1.8 eV and a Fermi speed of v = 0.24 × 10⁶ m/s, in the mean over directions. With no isotropic transition, no gap, penetration depth or coherence length is given.", "With an eighth of the points on the mesh for the Fermi surface, λ comes out 12% lower. That is usually mostly the coarser mesh's own error, and no error bar. The density of states on the mesh for the Fermi surface is 25% below the converged one, so λ is probably about as much too low. The figure that is given for the states at the Fermi level is the converged one, and not the mesh's. These numbers are from the run at 12, 37 and 132 Å. The phonons were calculated directly at none of the wavevectors that would double the primitive cell, so an instability there could be missed. The usual correction of the interpolated phonons, from a finer mesh of k-points, couldn't be had, so they are interpolated plainly, which can put λ a fifth or more off.", "r²SCAN treats the f electrons of Yb as ordinary band electrons, which is wrong where they are nearly localised. Their repulsion, which is left out, makes them heavier, and can break pairs or bind them without phonons, so the real heat capacity and transition may be quite different. Semilocal functionals put Yb's filled 4f levels too high, which makes metals of some of its compounds that are really insulators, and this may be one. Spin–orbit coupling is left out, which may matter with Yb.", "The remaining notes are on the crystal's structure and ground state.", "Spin–orbit coupling takes the ground state's density of states at the Fermi level from 0.25 to 0.50 per eV per atom."]}, "run_times": {"this_property": ["r²SCAN single point, 3 runs (7 atoms): from 5 s (128 k-points) to 6 s (1,372 k-points) on 4 vCPUs (AMD EPYC), summing to 17 s.", "r²SCAN relaxation (7 atoms, 256 k-points, 4 steps): 5 s on 4 vCPUs (AMD EPYC).", "r²SCAN DFPT electron–phonon coupling with its ground state, Boltzmann resistivity and Eliashberg equations (7 atoms, 9×9×9 k-mesh, 3×3×3 q-mesh, 24×24×24 fine k- and q-mesh): 90 min on 16 vCPUs (AMD EPYC).", "r²SCAN DFPT electron–phonon coupling with its ground state, Boltzmann resistivity and Eliashberg equations (7 atoms, 9×9×9 k-mesh, 3×3×3 q-mesh, 32×32×32 fine k- and q-mesh): 2.3 h on 60 vCPUs (Intel Xeon).", "r²SCAN DFPT electron–phonon coupling with its ground state, Boltzmann resistivity and Eliashberg equations, out of memory (7 atoms, 9×9×9 k-mesh, 3×3×3 q-mesh): 7.6 min on 60 vCPUs (Intel Xeon).", "Together these used 171 vCPU-hours."]}}